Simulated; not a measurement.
{"formula": "RbNaTiO3", "space_group": "C2/c", "property": "effective masses", "method": {"name": "r²SCAN without spin–orbit coupling or phonons, as the bare bands' conductivity masses, averaged over each edge's carriers at 300 K", "program": "The DFT code and BoltzTraP2 26.3.1", "known_error": "We have no test on bands as narrow as its holes', whose masses depend strongly on the functional, and whose real carriers often hop as small polarons, while in our tests the electrons' masses of 12 semiconductors were 8% off HSE06's."}, "notes": ["A carrier's mass is the harmonic mean over directions.", "The distance to the next band is the least at one k-point, among the states within 0.1 eV of the edge.", "Coordinates of k are in the reciprocal axes of the conventional cell.", "The remaining notes are on the crystal's structure and ground state.", "In a wide-gap oxide of Ti, V, Nb, Ta, Mo or W, the gap in r²SCAN is typically 0 to 15% below the measured edge of absorption, by our tests."], "structure": {"cell": {"a": 5.879, "b": 10.965, "c": 5.54, "beta": 92.3}, "sites": [["Rb", "4e", 0, 0.2326, 0.25], ["Na", "4e", 0, 0.9244, 0.25], ["Ti", "4e", 0, 0.5517, 0.25], ["O", "4e", 0, 0.7118, 0.25], ["O", "8f", 0.2146, 0.4924, 0.4985]], "relaxed_in": "r²SCAN", "starting_structure": "a calculated one from the Materials Project"}, "values": {"electron_mass_mₑ": 2.3, "electron_masses_by_direction_mₑ": {"at 6° from the normal to the ab plane": 1.3, "at 6° from a": 2.4, "along b": 8.6}, "electron_density_of_states_mass_mₑ": 2.6, "effective_density_of_conduction_states_at_300_K_per_cm3": 1e+20, "conduction_bottom_at": "Γ", "distance_to_the_next_conduction_band_eV": 0.61, "hole_mass_mₑ": 3.4, "hole_masses_by_direction_mₑ": {"at 3° from c": 1.5, "at 3° from the normal to the bc plane": 6.6, "along b": 21}, "hole_density_of_states_mass_mₑ": 5.7, "effective_density_of_valence_states_at_300_K_per_cm3": 3.4e+20, "valence_top_at": "zone-boundary point k = (0, 1, 0)", "distance_to_the_next_valence_band_eV": 0.06}, "ground_state": {"method": "r²SCAN", "program": "dft", "energy_above_hull_meV_per_atom": 0, "magnetic_order": "none"}, "run_times": {"this_property": ["r²SCAN single point with band energies, 5 runs (12 atoms, 60 k-points): from 7 s (bands at 103 k-points) to 12 s (bands at 295 k-points) on 16 vCPUs (AMD EPYC), summing to 51 s.", "BoltzTraP2, band interpolation and Boltzmann transport (12 atoms, 7 bands, 625 irreducible k-points): 10 s on 4 vCPUs (Intel Xeon).", "Together these used 14 vCPU-minutes."]}}